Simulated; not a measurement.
{"formula": "PbZrO4", "space_group": "I4_1md", "property": "lattice thermal conductivity", "of": {"temperature_K": 600}, "method": {"name": "the phonons' Boltzmann equation with three-phonon, four-phonon and isotope scattering, and wave-like tunnelling between branches, on forces from r²SCAN", "program": "The DFT code, phono3py 4.13 and FourPhonon 1.3, with our own scripts for the force constants", "known_error": "In our test of r²SCAN near 300 K on 7 crystals with such strongly damped phonons, it was typically a factor of 1.4 from the measured value, and mostly too low."}, "notes": ["The crystal is taken as perfectly ordered, and any mixing of its elements on one kind of site, as in a solid solution, would usually lower the conductivity, and greatly if their masses differ widely.", "The conductivity is a mean over directions, for the perfect lattice as it is at 0 K, whether or not that survives to this temperature.", "The force constants were fitted to the forces in 118 randomly displaced supercells, with Born charges found by perturbation theory with r²SCAN.", "The strongest bonds set the cubic forces' share, which says little of a loosely held atom.", "The carriers' medians are weighted by the heat that each mode carries, and that of the free path needn't be the product of the other two. These medians follow whichever modes still carry the heat, so more scattering can raise them.", "Branches are counted from the lowest at each wavevector.", "The phonons' mesh has 686 wavevectors, and a listed mode's share of the heat is that of all its equivalent wavevectors together. The modes nearest Γ also stand for the longer waves that the mesh misses, so their shares, and those of the lowest frequencies, depend on the mesh.", "Tunnelling between branches is in the conductivity, and is left out of the shares of the heat and of the medians.", "An element's sites are numbered in the order in which the structure lists them.", "Wavevectors q are in the reciprocal axes of the conventional cell.", "The vibrations are calculated without spin–orbit coupling, which can shift them with such heavy atoms.", "The remaining notes are on the crystal's structure and ground state.", "The gap in r²SCAN is typically 20 to 30% too narrow, by our tests."], "caution": "Some of these results are doubtful; see the notes after them.", "structure": {"cell": {"a": 6.94, "c": 6.709}, "sites": [["Pb", "4a", 0, 0, 0], ["Zr", "4a", 0, 0, 0.4937], ["O", "8b", 0, 0.3033, 0.5061], ["O", "8b", 0, 0.3074, 0.9905]], "relaxed_in": "r²SCAN", "starting_structure": "a calculated one from the Alexandria database"}, "values": {"conductivity_W_per_m_K": 4.9, "conductivity_by_axis_W_per_m_K": {"a": 4.7, "b": 4.7, "c": 5.3}, "isotopically_pure_conductivity_W_per_m_K": 4.9, "conductivity_in_100_nm_grains_W_per_m_K": 3.9, "conductivity_by_axis_within_one_100_nm_grain_W_per_m_K": {"a": 3.8, "b": 3.8, "c": 4.0}, "frequency_below_which_heat_is_carried_in_100_nm_grains_cm-1": {"50%": 80, "90%": 222}, "percent_of_heat_by_the_lowest_three_branches_in_100_nm_grains": 51, "lattice_thermal_diffusivity_mm2_per_s": 1.7, "isochoric_heat_capacity_MJ_per_m3_K": 2.89, "heat_carriers": {"median_free_path_nm": 15, "median_speed_km_per_s": 2.7, "median_lifetime_ps": 4.8, "percent_of_heat_capacity_that_carries_half_the_heat": 1.5}, "frequency_below_which_heat_is_carried_cm-1": {"50%": 65, "90%": 186}, "percent_of_heat_by_frequency_cm-1": {"0 to 50": 37, "50 to 100": 35, "100 to 150": 15, "150 to 200": 4, "200 to 250": 4, "250 to 300": 2, "over 300": 4}, "percent_of_heat_by_branch": {"1": 28, "2": 21, "3": 12, "4": 5, "5": 14, "6": 4, "7 to 36": 16}, "modes_that_carry_the_most_heat": [{"branch": 2, "at": "q = (1/7, 0, 0)", "equivalent_wavevectors": 4, "frequency_cm-1": 21, "speed_km_per_s": 3.0, "lifetime_ps": 82, "percent_of_heat": 4.8}, {"branch": 1, "at": "q = (1/7, 0, 1/7)", "equivalent_wavevectors": 8, "frequency_cm-1": 25, "speed_km_per_s": 2.5, "lifetime_ps": 45, "percent_of_heat": 3.3}, {"branch": 1, "at": "q = (1/7, 0, 0)", "equivalent_wavevectors": 4, "frequency_cm-1": 13, "speed_km_per_s": 1.9, "lifetime_ps": 140, "percent_of_heat": 3.0}, {"branch": 3, "at": "q = (0, 0, 1/7)", "equivalent_wavevectors": 2, "frequency_cm-1": 47, "speed_km_per_s": 6.5, "lifetime_ps": 19, "percent_of_heat": 2.8}, {"branch": 2, "at": "q = (1/7, 0, 1/7)", "equivalent_wavevectors": 8, "frequency_cm-1": 35, "speed_km_per_s": 3.4, "lifetime_ps": 22, "percent_of_heat": 2.8}, {"branch": 3, "at": "q = (1/7, 0, 0)", "equivalent_wavevectors": 4, "frequency_cm-1": 45, "speed_km_per_s": 5.7, "lifetime_ps": 9.6, "percent_of_heat": 2.0}, {"branch": 1, "at": "q = (1/7, 1/7, 1/7)", "equivalent_wavevectors": 8, "frequency_cm-1": 33, "speed_km_per_s": 2.7, "lifetime_ps": 26, "percent_of_heat": 2.0}, {"branch": 2, "at": "q = (0, 0, 1/7)", "equivalent_wavevectors": 2, "frequency_cm-1": 22, "speed_km_per_s": 2.9, "lifetime_ps": 67, "percent_of_heat": 1.9}], "heat_capacity_weighted_anharmonic_linewidth_percent_of_frequency": 4.8, "cubic_forces_at_classical_thermal_displacements_percent_of_harmonic": 22, "four_phonon_percent_of_heat_carrying_phonons_scattering": 11, "tunnelling_percent_of_conductivity": 15}, "ground_state": {"method": "r²SCAN", "program": "dft", "energy_above_hull_meV_per_atom": 67, "magnetic_order": "none"}, "notes_on_the_results": {"notes": ["The conductivity would be 10% higher without four-phonon scattering, and 1% higher in the relaxation-time approximation.", "Our own correction for the longest sound waves, which phono3py's mesh samples poorly, gives 10% of the conductivity.", "The grains' walls are taken to scatter every phonon. The conductivity in grains includes 0.72 W/(m K) of tunnelling, which was calculated again with the walls' scattering added to the modes' widths. The values by axis within one grain include tunnelling.", "Tunnelling isn't calculated again for the mean values without four-phonon scattering and with one isotope of each element, but is held at 0.72 W/(m K).", "By the fitted force constants, the lowest optical mode at Γ is 54 cm⁻¹, moving the atoms mostly perpendicular to c, with 42% of its kinetic energy on Pb, 38% on Zr and 20% on O (11% on O1); and the lowest mode of the waves that double the cell, at the zone-boundary point q = (0, 0, 1), is 50 cm⁻¹, moving the atoms mostly perpendicular to c, with 69% of its kinetic energy on Pb and 25% on Zr. A mode can be low because its atoms are heavy, so these shares needn't show which atom is held most loosely.", "At 600 K its phonons are strongly damped. Heat then also shifts their frequencies, which is left out, and can change the value by a third or more.", "A separate calculation of its harmonic spectrum, by frozen waves, found no imaginary mode at its own wavevectors.", "The remaining notes are on the crystal's structure and ground state.", "Another structure of this formula, one built by analogy with a form of ZrGeO₄, in space group I4_1/a, lies 20 meV per atom below the crystal."]}, "run_times": {"this_property": ["Drawing of randomly displaced supercells: 2 s on 4 vCPUs (Intel Xeon).", "r²SCAN single point, 98 runs: from 7 s (48 atoms, 9 k-points) to 18 s (60 atoms, 12 k-points) on 16 vCPUs (AMD EPYC), summing to 18 min.", "r²SCAN single point, 24 runs: from 16 s (36 atoms, 12 k-points) to 25 s (48 atoms, 2×2×2 k-mesh) on 4 vCPUs (AMD EPYC), summing to 7.8 min.", "r²SCAN DFPT permittivity and Born charges with their ground state (12 atoms, 192 k-points, further k-points of its own for the field's response): 20 s on 16 vCPUs (AMD EPYC).", "phono3py and FourPhonon, phonon Boltzmann transport with three-phonon scattering and randomly sampled four-phonon processes, after a fit of force constants to given forces (12 atoms, 686 three-phonon q-points): 3.6 min on 16 vCPUs (Intel Xeon).", "Together these used 6.5 vCPU-hours."]}}